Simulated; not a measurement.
{"formula": "Ca2SnO4", "space_group": "Pbam", "property": "self-trapping of a carrier as a small polaron", "of": {"carrier": "electron"}, "method": {"name": "r²SCAN supercell at one k-point, searched from several distortions in PBEsol, with the carrier's self-interaction avoided by taking its energy from an orbital of the distorted, neutral cell and its forces from a run with a twentieth of it, and corrected for the cell's size", "program": "VASP 6.6.1, with our DFT code for the permittivities, and pydefect 0.10.1 for the correction", "known_error": "In 34 cases in oxides and halides, of which only three were free holes, it agreed with measurement on whether a carrier traps itself."}, "notes": ["A starting distortion around a single atom was calculated for Sn and Ca, and for no other element.", "The values leave out spin–orbit coupling.", "The remaining notes are on the crystal's structure and ground state.", "The gap in r²SCAN is typically 20 to 30% too narrow, by our tests."], "values": {"trapping_energy_eV": 0.0}, "structure": {"cell": {"a": 5.743, "b": 9.717, "c": 3.266}, "sites": [["Ca", "4g", 0.0702, 0.3184, 0], ["Sn", "2b", 0, 0, 0.5], ["O", "4g", 0.2274, 0.0483, 0], ["O", "4h", 0.1357, 0.8073, 0.5]], "relaxed_in": "r²SCAN", "starting_structure": "a measured one from the Crystallography Open Database"}, "ground_state": {"method": "r²SCAN", "program": "our DFT code", "energy_above_hull_meV_per_atom": 0, "magnetic_order": "none"}, "notes_on_the_results": {"notes": ["The supercell has 84 atoms, and its images lie 11.3 Å apart. In that cell, at one mean-value k-point, away from Γ, VASP relaxed three starting distortions with PBEsol, in which none bound the electron, and then the likeliest that hadn't stayed localised with r²SCAN. In r²SCAN, at that k-point, the undistorted cell's lowest empty orbital is 47% on O, 41% on Sn and 12% on Ca, counting only what lies within spheres about the atoms, which would miss much of it if it is s-like.", "No self-trapped electron was found. Held on a single Sn (one with 6 O neighbours), it costs 0.4 eV more than a free one in PBEsol. From the likeliest other starting structure it spread too far to count as localised in both functionals, even when the forces that it exerts on the atoms were artificially increased. So the trapping energy is given as 0. A large polaron, wider than the cell, isn't ruled out."]}, "run_times": {"this_property": ["Our DFT code, r²SCAN single point (14 atoms, 60 k-points): 6 s on 4 vCPUs (Intel Xeon 6975P-C).", "Our DFT code, r²SCAN DFPT Γ-point phonons, permittivity and Born charges with their ground state (14 atoms, 60 k-points, further k-points of its own for the field's response): 73 s on 4 vCPUs (Intel Xeon).", "pydefect, finite-size charge corrections, 2 runs: 2 to 3 s each on 4 vCPUs (Intel Xeon)."]}}